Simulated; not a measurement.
{"formula": "Nb3Ge", "space_group": "Pm-3n", "property": "pair of antisites", "of": {"defect": "Ge and Nb on each other's sites", "charge": 0}, "method": {"name": "r²SCAN supercell, relaxed in a fixed cell", "program": "dft", "known_error": "It wasn't checked against measurement; in seven tests a larger cell changed it by up to 0.34 eV, and may change it by more where the two atoms aren't neighbours or leave their sites."}, "notes": ["Two nearby atoms of unlike elements, from among Ge and Nb, were exchanged in a ferromagnetic supercell of 64 atoms that repeats every 10.3 Å, and all atoms were relaxed in the fixed cell.", "The remaining notes are on the crystal's structure and ground state.", "A real form can lie above another if it is made at high pressure or temperature. DFT can also misrank two forms, as r²SCAN puts rutile above anatase, and hcp Co above bcc."], "caution": "The crystal's structure or ground state is in some doubt; see the notes after the results.", "values": {"energy_to_exchange_two_nearby_atoms_eV": 0.58}, "structure": {"cell": {"a": 5.147}, "sites": [["Nb", "6c", 0.25, 0, 0.5], ["Ge", "2a", 0, 0, 0]], "relaxed_in": "r²SCAN", "starting_structure": "a calculated one from the Materials Project"}, "ground_state": {"method": "r²SCAN", "program": "dft", "energy_above_hull_meV_per_atom": 50, "magnetic_order": "ferromagnetic", "kind_of_order_is_decided_in_this_method": false}, "notes_on_the_results": {"notes": ["The pair is Ge–Nb (2.88 Å), whose exchange takes 0.58 eV.", "The mean distance to the atoms that were nearest to each site goes from 2.88 to 2.88 Å with Nb on Ge's site (11 Nb and 1 Ge, which end at 2.75 to 2.95 Å) and from 2.78 to 2.86 Å with Ge on Nb's site (3 Nb and 3 Ge, which end at 2.59 to 3.16 Å).", "A learned potential (PET-OMat) gave DFT its first guess, and found no other low minimum by pushing the atoms around this pair, leaving aside any in which it goes back.", "The remaining notes are on the crystal's structure and ground state.", "Another structure of this formula, one from the Materials Project in space group P4_2/n, lies 42 meV per atom below the crystal.", "The magnetic order is undecided, since the lowest states are too close to rank with confidence. DFT often gives a metal weak moments that the real one lacks, so this one's may not be real."]}, "run_times": {"this_property": ["The learned potential PET-OMat, relaxations of a supercell with an antisite pair (64 atoms, 1 defect position): 25 s on 16 vCPUs (AMD EPYC).", "r²SCAN relaxation in a fixed cell, 4 runs (64 atoms, 3×3×3 k-mesh, spin-polarised): from 4.1 min (4 steps) to 5.0 min (5 steps) on 16 vCPUs (AMD EPYC), summing to 18 min.", "r²SCAN single point, 5 runs (64 atoms): from 2.2 min (3×3×3 k-mesh, spin-polarised) to 3.8 min (128 k-points) on 16 vCPUs (AMD EPYC), summing to 14 min.", "r²SCAN single point, 4 runs (8 atoms, spin-polarised): from 9 s (6×6×6 k-mesh) to 21 s (1,024 k-points) on 4 vCPUs (AMD EPYC), summing to 59 s.", "Together these used 8.8 vCPU-hours.", "Its runs, timed or not, include those on the perfect crystal."]}}